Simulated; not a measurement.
{"series": "abstraction by a radical, as the site's atoms change (reaction: H(g) + H* → H₂(g); crystal: Si; face: (001)-2×1; cover of the other sites: H)", "what_changes": "the site's atoms", "about": "These values are gathered from the members' own records, and the series may have further members that aren't given here. A pair of members is compared in the methods that have both. The methods disagree on it if two put it in opposite orders, each by more than any stated margin, and it's otherwise too close to tell if one is within that margin. Signs are counted likewise. A percentage is null where the mean size is within the margin. Agreement between methods doesn't show that they're right.", "quantities": [{"quantity": "the largest rise on the whole way from the reactants to the products, any desorption included, in eV", "methods_and_checks": ["Plane-wave PAW DFT on slabs in the DFT code, with no zero-point terms. A learned potential proposed the structures, r²SCAN+rVV10 converged them, and any other method is a single point on those. This sort of step missed our check against measurements. Against 3 measured activation energies for an H atom to take hydrogen from silicon or diamond, with zero-point terms added and the lowest of our mechanisms for each, r²SCAN+rVV10 was off by 0.15 eV on average (131% of their mean size), and too low in each. Most of that error is diamond's, as silicon has almost no barrier. RPBE has no dispersion term, so can put a state that dispersion binds, as it does a large adsorbed molecule, far too high. The methods' agreement is therefore also counted without it. A value “on a cluster” is a hybrid's on the slab, corrected to the named method on a cluster that is cut from it, and so isn't independent of that hybrid's."], "members": [{"member": "at a surface Ge atom next to Ge", "note": "No saddle was found.", "r²SCAN+rVV10": 0.0}, {"member": "at a surface Ge atom next to Si", "note": "No saddle was found.", "r²SCAN+rVV10": 0.0}, {"member": "at a surface Si atom", "note": "No saddle was found.", "r²SCAN+rVV10": 0.0}]}, {"quantity": "the reaction energy, in eV", "methods_and_checks": ["Plane-wave PAW DFT on slabs in the DFT code, with no zero-point terms. A learned potential proposed the structures, r²SCAN+rVV10 converged them, and any other method is a single point on those. This sort of step missed our check against measurements. Against 3 measured activation energies for an H atom to take hydrogen from silicon or diamond, with zero-point terms added and the lowest of our mechanisms for each, r²SCAN+rVV10 was off by 0.15 eV on average (131% of their mean size), and too low in each. Most of that error is diamond's, as silicon has almost no barrier. RPBE has no dispersion term, so can put a state that dispersion binds, as it does a large adsorbed molecule, far too high. The methods' agreement is therefore also counted without it. A value “on a cluster” is a hybrid's on the slab, corrected to the named method on a cluster that is cut from it, and so isn't independent of that hybrid's."], "members": [{"member": "at a surface Ge atom next to Ge", "r²SCAN+rVV10": -1.45, "CCSD(T) on a cluster": -1.4, "HSE06-D3(BJ)": -1.36, "rev-vdW-DF2": -1.62, "RPBE": -1.56, "ωB97M-V on a cluster": -1.41}, {"member": "at a surface Ge atom next to Si", "r²SCAN+rVV10": -1.45, "CCSD(T) on a cluster": -1.4, "HSE06-D3(BJ)": -1.36, "rev-vdW-DF2": -1.61, "RPBE": -1.55, "ωB97M-V on a cluster": -1.41}, {"member": "at a surface Si atom", "r²SCAN+rVV10": -1.16, "CCSD(T) on a cluster": -1.04, "HSE06-D3(BJ)": -1.08, "rev-vdW-DF2": -1.28, "RPBE": -1.22, "ωB97M-V": -0.99}], "agreement": {"margin": 0.03, "all methods but CCSD(T) on a cluster and RPBE and ωB97M-V on a cluster": {"on_each_member's_sign": {"agree": 3, "disagree": 0}, "on_each_pair's_order": {"agree": 2, "disagree": 0, "too_close_to_tell": 1}}, "all methods": {"on_each_member's_sign": {"agree": 3, "disagree": 0}, "on_each_pair's_order": {"agree": 2, "disagree": 0, "too_close_to_tell": 1}}, "HSE06-D3(BJ) against r²SCAN+rVV10": {"on_each_member's_sign": {"agree": 3, "disagree": 0}, "on_each_pair's_order": {"agree": 2, "disagree": 0, "too_close_to_tell": 1}, "mean_difference": 0.0867, "mean_absolute_difference_as_percent_of_the_mean_size": 6.4, "mean_absolute_difference_in_changes_between_members_as_percent_of_their_mean_size": 3.4}, "rev-vdW-DF2 against r²SCAN+rVV10": {"on_each_member's_sign": {"agree": 3, "disagree": 0}, "on_each_pair's_order": {"agree": 2, "disagree": 0, "too_close_to_tell": 1}, "mean_difference": -0.15, "mean_absolute_difference_as_percent_of_the_mean_size": 11.1, "mean_absolute_difference_in_changes_between_members_as_percent_of_their_mean_size": 17.2}, "CCSD(T) on a cluster against r²SCAN+rVV10": {"on_each_member's_sign": {"agree": 3, "disagree": 0}, "on_each_pair's_order": {"agree": 2, "disagree": 0, "too_close_to_tell": 1}, "mean_difference": 0.0733, "mean_absolute_difference_as_percent_of_the_mean_size": 5.4, "mean_absolute_difference_in_changes_between_members_as_percent_of_their_mean_size": 24.1}, "RPBE against r²SCAN+rVV10": {"on_each_member's_sign": {"agree": 3, "disagree": 0}, "on_each_pair's_order": {"agree": 2, "disagree": 0, "too_close_to_tell": 1}, "mean_difference": -0.09, "mean_absolute_difference_as_percent_of_the_mean_size": 6.7, "mean_absolute_difference_in_changes_between_members_as_percent_of_their_mean_size": 17.2}, "ωB97M-V on a cluster against r²SCAN+rVV10": {"on_each_member's_sign": {"agree": 2, "disagree": 0}, "on_each_pair's_order": {"agree": 0, "disagree": 0, "too_close_to_tell": 1}, "mean_difference": 0.04, "mean_absolute_difference_as_percent_of_the_mean_size": 2.8, "mean_absolute_difference_in_changes_between_members_as_percent_of_their_mean_size": null}}}]}